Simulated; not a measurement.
{"step": "acac* + NH3* → Hacac* + NH2*", "abbreviations": {"Hacac": "acetylacetone (enol), C5H8O2", "acac": "acetylacetonate, C5H7O2"}, "face": "Ru(10-15)", "about": "Part of a network of reactions for the thermal atomic layer deposition of Ru on itself. The slab was cut from the crystal at rev-vdW-DF2's lattice (a = 2.711, c = 4.276 Å), and is 7.2 Å thick, with its lowest 50% of atoms held. It has narrow (0001) terraces, between steps of both close-packed sorts. In rev-vdW-DF2's tests of this slab with Cl, CO and an adatom, a finer k-mesh than the energies' moved an energy of adsorption by up to 0.01 eV (0.6%), a wider cell (where the site was the same) by 0.01 eV (0.6%), and more held layers by 0.13 eV (7.0%), where the percentages are of those energies' mean size.", "method": "Plane-wave PAW DFT in our DFT code. rev-vdW-DF2 made the structures and vibrations, from starts that learned potentials proposed, and r²SCAN+rVV10, optB88-vdW and RPBE are single points on those structures. optB88-vdW is close kin to rev-vdW-DF2, so their agreement shows little, and RPBE has no dispersion, so it binds large fragments too weakly. A star marks what is adsorbed. Each fragment is alone in its cell on a clean face, where a film that grows is crowded and rough. Energies are electronic, with no zero-point energy unless they say so. The slab is Ru80, with its lowest 40 atoms held, in a cell of 1.35 nm² by 25 Å, with a dipole correction. Its k-mesh is 2×2 shifted for structures and 3×3 for energies, which are extrapolated from a Gaussian smearing of 0.2 eV. Each energy had a search for lower electronic states. rev-vdW-DF2's also tested for a magnet, and the other methods have spin only where it found one. Wavenumbers are with the slab held still, so by the reduced mass the stretch of a bond to one of its atoms is too low, by up to about half where that atom is much the lighter. Reactants and products are each at their lowest found, and apart, from runs that aren't among those timed here. Atoms count as bonded within 1.22 times the sum of their covalent radii plus 0.1 Å, and hollows of different stacking aren't told apart.", "search": "The learned potential PET-MAD began 18 scans and 40 guesses with the bonds half made, and refined the lowest, which it also tried at 24 other places. Another learned potential climbed from 32 copies of the lowest tops. DFT tried 4 of the lowest paths, and a lower one may exist. Moves between sites and conformers are taken to be faster than the step. One calculator jumped between all these structures, which is the likely cause of any warning on its trajectory's energy.", "known_errors": ["Against 15 barriers of small molecules on Ru, Rh, Ir and NiAl, derived from measurements (three are those of functionals that match molecular beams, one of them RPBE), the mean absolute error was 0.41 eV (46% of the mean size) in rev-vdW-DF2, 0.50 (55%) in r²SCAN+rVV10, 0.35 (39%) in optB88-vdW and 0.16 (18%) in RPBE. On average rev-vdW-DF2 put the 7 from the gas 0.56 eV (77%) too low, the 5 splittings on the surface 0.29 eV (31%) too low and the 3 recombinations 0.28 eV (22%) too high. In rev-vdW-DF2, 29 differences between them of over 0.2 eV (0.87 on average) were 58% off, and 86% had the right sign. So rev-vdW-DF2 missed our pass mark (0.2 eV and 25%, with differences under 50% off and 85% right in sign). RPBE met it. Trends between faces are barely tested. No measured case had a halogen, a precursor or a large ligand, or was on Mo or a silicide.", "A random 162 steps were searched again on PET-MAD alone, about three times as hard and from another seed. In rev-vdW-DF2 its top was over 0.1 eV lower (about 14% of a typical barrier) in 24, and that much higher in 11. Only 10 of the lower ones were converged saddles that lead to the products, and those were at most 0.5 eV lower.", "As a test of the program alone, VASP made r²SCAN+rVV10 single points on the same structures for 1099 steps of smaller fragments without spin. Its barriers differed from our DFT code's by a mean 0.004 eV (0.6% of their mean size), and by at most 0.03."], "outcome": "The top is a saddle that was converged on DFT's forces, with a negative curvature along its mode. DFT relaxations from its two sides gave the structures before and after it. Those could stop at 0.05 eV/Å, so either may be a shelf and no true minimum.", "top_above_the_reactants_eV": {"rev-vdW-DF2": 0.91, "r²SCAN+rVV10": 0.98, "optB88-vdW": 0.9, "RPBE": 0.86, "range": "0.12 eV, 13% of their mean size (0.08 eV without RPBE)"}, "reaction_energy_eV": {"rev-vdW-DF2": 0.04, "r²SCAN+rVV10": 0.02, "optB88-vdW": 0.06, "RPBE": 0.14, "range": "0.12 eV, of values near zero (0.04 eV without RPBE)", "signs": "too near zero to tell"}, "rates": {"about": "By transition-state theory, at kT/h over the highest in free energy of the top and the two sides, with no tunnelling, diffusion or count of equivalent paths. Where two fragments meet, a constant is per site, and is to be multiplied by both coverages. The adsorbate's atoms vibrate harmonically on a rigid slab, with imaginary modes and those under 50 cm⁻¹ raised to that, which understates the entropy of what is loosely bound.", "°C": [200, 300, 400], "forward": {"rev-vdW-DF2_zero_point_change_to_the_top_eV": -0.11, "rev-vdW-DF2_prefactor_over_the_top_at_300_°C_per_s": "1.7e+12", "log10_rate_constant_per_s": {"rev-vdW-DF2": [3.7, 5.2, 6.2], "r²SCAN+rVV10": [2.9, 4.6, 5.7], "optB88-vdW": [3.9, 5.3, 6.4], "RPBE": [4.2, 5.6, 6.6], "range": [1.3, 1.0, 0.9], "range_without_RPBE": [1.0, 0.7, 0.7]}}, "backward": {"rev-vdW-DF2_zero_point_change_to_the_top_eV": -0.11, "rev-vdW-DF2_prefactor_over_the_top_at_300_°C_per_s": "1.9e+13", "log10_rate_constant_per_s": {"rev-vdW-DF2": [5.1, 6.5, 7.6], "r²SCAN+rVV10": [4.1, 5.7, 6.9], "optB88-vdW": [5.5, 6.9, 7.9], "RPBE": [6.7, 7.9, 8.7], "range": [2.6, 2.2, 1.8], "range_without_RPBE": [1.4, 1.2, 1.0]}}}, "in_rev-vdW-DF2": {"apart": {"acac*": "O to 1 Ru (×2); C to 1 Ru (×2)", "NH3*": "N to 1 Ru", "Hacac*": "O to 1 Ru (×2); C to 1 Ru (×2)", "NH2*": "N to 2 Ru"}, "along_the_path": {"before": {"eV_against_the_top_on_the_structures_mesh": -0.32, "parting_N15–H18_Å": 1.06, "forming_O14–H18_Å": 1.73, "bonded": "C to 1 Ru (×2); O to 1 Ru; N to 1 Ru"}, "top": {"eV_against_the_top_on_the_structures_mesh": 0.0, "parting_N15–H18_Å": 1.42, "forming_O14–H18_Å": 1.14, "bonded": "C to 2 Ru; O to 1 Ru; C to 1 Ru; N to 1 Ru"}, "after": {"eV_against_the_top_on_the_structures_mesh": -0.46, "parting_N15–H18_Å": 2.74, "forming_O14–H18_Å": 0.99, "bonded": "C to 1 Ru (×3); O to 1 Ru; N to 2 Ru"}}, "at_the_top": {"bonds_to_the_slab_Å": {"C5–Ru(s)": [2.53, 2.53], "O6–Ru(s)": [2.01], "C7–Ru(s)": [2.21], "N15–Ru(s)": [2.08]}, "own_bonds_Å": {"C1–C5": 1.51, "C5–O6": 1.33, "C5–C7": 1.45, "C7–C9": 1.43, "C9–C10": 1.5, "C9–O14": 1.3}, "bader_charge_e": -0.61, "bader_charges_e": {"C1": 0.01, "C5": 0.59, "O6": -1.05, "C7": -0.15, "C9": 0.71, "C10": 0.01, "O14": -1.13, "N15": -1.1}, "work_function_eV": {"clean": 4.87, "with_it": 4.38}, "d_band_centre_of_the_bonded_atoms_when_clean_eV": -1.32, "largest_move_of_a_slab_atom_Å": 0.07, "wavenumbers_cm-1": "589i 47 54 71 98 115 134 140 159 188 225 287 329 363 399 416 469 476 496 564 593 679 695 777 830 896 924 982 985 1002 1022 1143 1278 1291 1294 1340 1343 1373 1406 1408 1411 1417 1475 1511 1573 2909 2926 2981 2989 3016 3043 3065 3297 3399", "structure_Å": "C1 0.00 0.00 2.14; H2 -0.34 -0.89 1.60; H3 -0.63 0.85 1.86; H4 -0.13 -0.19 3.22; C5 1.46 0.26 1.89; O6 2.26 -0.81 1.90; C7 1.93 1.61 2.12; H8 1.13 2.32 2.37; C9 3.25 2.06 2.45; C10 4.45 1.19 2.61; H11 4.64 1.09 3.69; H12 4.31 0.19 2.18; H13 5.33 1.68 2.16; O14 3.44 3.30 2.79; N15 1.76 5.00 1.88; H16 2.23 5.86 2.18; H17 0.82 5.00 2.28; H18 2.62 4.01 2.45; Ru(s) 2.40 -0.99 -0.09; Ru(s) 2.10 1.70 -0.09; Ru(s) 1.84 4.42 -0.11"}}, "run_times": ["a search for a fragment's poses with the learned potential PET-MAD (94 atoms): 1,312 s on 16 vCPUs (Intel Xeon).", "a search for a step's saddles with the learned potential PET-MAD (98 atoms): 1,357 s on 16 vCPUs (Intel Xeon).", "rev-vdW-DF2 search for a saddle and its ends in our DFT code, with the learned potential PET-MAD choosing the steps, 2 runs (98 atoms): 1,252 to 1,772 s each on 16 vCPUs (Intel Xeon).", "rev-vdW-DF2 relaxation of a slab in our DFT code (80 atoms): 45 s on 16 vCPUs (AMD EPYC).", "rev-vdW-DF2 single point on a slab in our DFT code, with a search for lower electronic states, 3 runs (80 to 98 atoms): 31 to 1,300 s each on 16 vCPUs (AMD EPYC, Intel Xeon).", "r²SCAN+rVV10 single point on a slab in our DFT code, with a search for lower electronic states, 2 runs (80 to 98 atoms): 170 to 309 s each on 16 vCPUs (AMD EPYC).", "optB88-vdW single point on a slab in our DFT code, with a search for lower electronic states, 2 runs (80 to 98 atoms): 45 to 101 s each on 16 vCPUs (AMD EPYC, Intel Xeon).", "RPBE single point on a slab in our DFT code, with a search for lower electronic states, 2 runs (80 to 98 atoms): 39 to 97 s each on 16 vCPUs (AMD EPYC, Intel Xeon).", "searches for saddles and their ends with a learned potential, and not DFT (98 atoms): 32 s on one shared H100.", "rev-vdW-DF2 force constants of an adsorbate by finite differences in our DFT code, 3 runs (98 atoms): 1,216 to 2,405 s each on 16 vCPUs (Intel Xeon)."]}